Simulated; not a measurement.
{"material": "amorphous Al₆₀La₄₀ oxynitride with 44% N", "family": "silicate glasses and oxynitrides", "design": {"base": "Al", "second": "La", "second_percent": 40, "third": null, "third_percent": 0, "fourth": null, "fourth_percent": 0, "nitrogen": 44}, "nominal_atomic_percent": {"Al": 26.91, "La": 17.94, "N": 24.26, "O": 30.88}, "method": "One cell of this glass, which learned potentials quenched from the melt and DFT then relaxed. One cell's values scatter about the glass's. Springs kept the hot anions from pairing. So fast a quench leaves more disorder than a real glass has, and the composition may really crystallise or unmix. VASP then calculated the cells in r²SCAN+rVV10 at one k-point, without spin. A learned potential proposes how the ions follow a strain or a field, and directions in which it slides are pinned. That can leave one cell's modulus a fifth too high. The moduli are Voigt's averages, an upper bound. Neighbours are counted within 1.32 times the cation's usual distance to its three nearest anions, and their means are over the cations. The mean bond length averages each kind of bond's median. The formation energy is from the elements' crystals and molecules, with no correction. The electrons' responses are plain r²SCAN's. The spectrum is of independent electrons on a finer mesh, with the empty bands raised by HSE06's shift. Tauc's line is fitted where α is 30,000 to 200,000 per cm, and no gap is given where it ends well below the cells' lowest transitions. The index is at 633 nm, from ε∞ in a finite field, with that spectrum's dispersion.", "check_against_measurements": {"summary": "Against measurements on dense films and bulk glasses of oxides and oxynitrides, this method's mean error, and its root-mean-square error in a change, were: density 1% low and 5% (45 cases); Young's modulus 18% low and 21% (29 cases); index 1% high and 3% (34 cases); dielectric constant κ 3% low and 37% (76 cases); Tauc gap 13% low and 23% (31 cases, and 1 with no value). Over amorphous materials of all sorts, they were 1% high and 2% for 50 bond lengths, and 1% high and 13% for 53 coordination numbers. No formation energy or thermal conductivity was compared.", "properties": {"density": {"bar": "met", "least_change_taken_as_resolved": "12%"}, "Young's modulus": {"bar": "missed, with an error in a change of 21% (23% among films), against a bar of 11% and 64% for predicting no change", "least_change_taken_as_resolved": "26%"}, "refractive index": {"bar": "missed, with an error in a change of 4.1% among films, against a bar of 3.5% and 19% for predicting no change", "least_change_taken_as_resolved": "7%"}, "dielectric constant κ": {"bar": "missed, with an error in a change of 37% (45% among films), against a bar of 15% and 90% for predicting no change", "least_change_taken_as_resolved": "57%"}, "Tauc gap": {"bar": "missed, with an error in a change of 23%, against a bar of 9% and 39% for predicting no change", "least_change_taken_as_resolved": "26%"}, "mean bond length": {"bar": "missed, with an error in a change of 2.7% among films, against a bar of 2% and 22% for predicting no change", "least_change_taken_as_resolved": "4%"}, "mean coordination number": {"bar": "missed, with an error in a change of 13% (15% among films), against a bar of 10% and 69% for predicting no change", "least_change_taken_as_resolved": "17%"}}}, "known_limit": "In the comparison with measurements, five of nine films with much La or Zr had a calculated κ of 1.6 to 1.8 times the measured one, though two of LaLuO₃ had a third too little. So a rise in κ that comes from adding either may not be real.", "atoms_in_the_cell": {"Al": 26, "La": 17, "N": 23, "O": 30}, "density_g_per_cm3": 4.598, "youngs_modulus_gpa": 108.072, "mean_coordination": 4.907, "mean_bond_length_angstrom": 2.184, "formation_energy_ev_per_atom": -2.491, "bulk_modulus_gpa": 88.668, "shear_modulus_gpa": 41.667, "failures": [], "structure_from_the_learned_potential": {"cubic_cell_side_angstrom": 11.187, "positions_angstrom": {"Al": [[2.836, 6.163, 2.338], [7.654, 8.123, 3.186], [10.533, 6.79, 10.205], [0.391, 10.235, 10.734], [7.222, 4.051, 7.373], [5.45, 8.321, 1.701], [9.21, 1.597, 4.928], [6.716, 9.457, 7.946], [6.368, 7.606, 5.944], [5.9, 10.307, 10.665], [6.441, 2.239, 5.789], [2.691, 10.185, 8.557], [2.94, 6.074, 5.571], [7.317, 7.385, 11.031], [5.809, 5.805, 1.404], [0.423, 5.474, 1.596], [3.208, 2.486, 6.466], [7.921, 9.906, 1.515], [2.951, 3.352, 0.724], [4.951, 5.201, 9.807], [5.008, 4.982, 6.618], [9.055, 8.961, 9.787], [4.629, 7.442, 7.962], [8.307, 6.818, 8.053], [10.069, 10.788, 2.491], [10.289, 4.429, 8.278]], "La": [[0.541, 1.304, 8.004], [5.39, 10.794, 4.431], [4.4, 3.59, 3.835], [2.192, 4.538, 8.754], [6.851, 1.905, 1.533], [0.541, 4.058, 5.033], [8.475, 1.062, 8.892], [2.918, 7.92, 10.783], [8.136, 4.803, 3.788], [10.635, 2.089, 0.588], [8.412, 4.543, 10.75], [11.032, 7.55, 3.759], [3.118, 0.254, 1.16], [9.01, 9.845, 5.729], [5.062, 1.963, 9.411], [0.523, 8.031, 7.324], [1.399, 11.037, 4.806]], "N": [[4.625, 6.794, 6.17], [9.192, 9.14, 2.754], [7.556, 9.358, 10.955], [3.315, 4.335, 6.361], [10.641, 5.384, 0.156], [6.378, 4.133, 5.647], [1.577, 10.537, 7.217], [5.285, 0.668, 0.212], [6.283, 5.814, 10.82], [6.556, 7.597, 7.89], [10.886, 8.643, 10.126], [4.28, 6.884, 1.636], [6.4, 9.588, 2.666], [7.661, 7.178, 4.724], [7.328, 1.248, 4.56], [2.212, 10.257, 10.307], [8.711, 7.102, 9.857], [1.183, 6.515, 5.637], [8.608, 4.985, 7.921], [7.076, 7.153, 1.713], [3.902, 3.823, 10.45], [3.682, 6.378, 9.118], [10.422, 0.597, 3.952]], "O": [[3.139, 5.506, 3.9], [2.079, 4.674, 1.593], [1.35, 7.057, 1.967], [3.307, 10.732, 3.43], [2.879, 2.133, 8.148], [1.698, 2.165, 0.34], [4.81, 9.098, 0.22], [9.463, 7.801, 7.089], [9.5, 3.352, 4.966], [4.69, 1.766, 5.736], [8.716, 0.323, 1.43], [8.448, 9.88, 8.312], [7.012, 2.262, 7.482], [5.675, 4.514, 8.237], [7.269, 2.438, 10.376], [0.25, 10.783, 1.297], [1.869, 2.06, 5.422], [5.999, 10.739, 8.917], [6.086, 4.382, 2.435], [6.453, 9.516, 6.147], [3.845, 2.466, 2.008], [0.073, 5.934, 8.744], [10.736, 5.292, 3.155], [11.129, 9.19, 5.298], [10.08, 3.041, 9.455], [9.595, 0.912, 6.656], [3.902, 8.979, 8.354], [0.35, 3.663, 7.305], [8.73, 3.308, 1.571], [10.595, 0.373, 9.973]]}}, "structure_relaxed_by_dft": {"cubic_cell_side_angstrom": 11.175, "positions_angstrom": {"Al": [[2.839, 6.164, 2.34], [7.648, 8.117, 3.185], [10.539, 6.787, 10.197], [0.399, 10.217, 10.728], [7.193, 4.038, 7.384], [5.448, 8.318, 1.711], [9.192, 1.601, 4.919], [6.719, 9.435, 7.935], [6.36, 7.59, 5.933], [5.915, 10.296, 10.645], [6.427, 2.238, 5.782], [2.696, 10.176, 8.545], [2.932, 6.07, 5.567], [7.309, 7.409, 11.023], [5.808, 5.813, 1.393], [0.436, 5.468, 1.586], [3.202, 2.484, 6.452], [7.903, 9.915, 1.525], [2.944, 3.342, 0.737], [4.94, 5.2, 9.796], [4.989, 4.978, 6.603], [9.077, 8.965, 9.782], [4.621, 7.422, 7.95], [8.298, 6.805, 8.064], [10.054, 10.785, 2.489], [10.268, 4.408, 8.281]], "La": [[0.555, 1.291, 8.008], [5.372, 10.769, 4.43], [4.393, 3.594, 3.833], [2.185, 4.503, 8.758], [6.825, 1.949, 1.531], [0.558, 4.071, 5.037], [8.462, 1.054, 8.888], [2.924, 7.908, 10.775], [8.13, 4.795, 3.781], [10.594, 2.073, 0.58], [8.391, 4.564, 10.754], [11.002, 7.552, 3.727], [3.109, 0.243, 1.155], [9.004, 9.828, 5.72], [5.07, 1.968, 9.4], [0.526, 8.012, 7.307], [1.378, 11.037, 4.778]], "N": [[4.609, 6.793, 6.158], [9.175, 9.151, 2.767], [7.571, 9.369, 10.948], [3.295, 4.331, 6.339], [10.648, 5.369, 0.14], [6.368, 4.13, 5.651], [1.594, 10.532, 7.192], [5.29, 0.66, 0.219], [6.269, 5.851, 10.785], [6.543, 7.578, 7.88], [10.916, 8.618, 10.12], [4.284, 6.889, 1.642], [6.402, 9.57, 2.681], [7.65, 7.166, 4.712], [7.315, 1.255, 4.544], [2.215, 10.265, 10.291], [8.713, 7.109, 9.864], [1.169, 6.491, 5.617], [8.58, 4.969, 7.954], [7.084, 7.146, 1.709], [3.924, 3.817, 10.467], [3.652, 6.355, 9.096], [10.414, 0.622, 3.937]], "O": [[3.121, 5.502, 3.901], [2.091, 4.668, 1.6], [1.358, 7.059, 1.943], [3.295, 10.693, 3.408], [2.9, 2.126, 8.139], [1.679, 2.179, 0.335], [4.838, 9.08, 0.209], [9.447, 7.779, 7.085], [9.482, 3.354, 4.967], [4.675, 1.773, 5.711], [8.7, 0.34, 1.435], [8.444, 9.863, 8.308], [6.975, 2.251, 7.484], [5.64, 4.511, 8.23], [7.264, 2.464, 10.374], [0.248, 10.77, 1.296], [1.864, 2.061, 5.406], [6.001, 10.726, 8.899], [6.082, 4.374, 2.408], [6.458, 9.496, 6.134], [3.836, 2.445, 2.012], [0.069, 5.914, 8.732], [10.737, 5.277, 3.14], [11.13, 9.167, 5.283], [10.065, 3.012, 9.452], [9.581, 0.901, 6.64], [3.879, 8.947, 8.359], [0.337, 3.637, 7.31], [8.726, 3.324, 1.584], [10.561, 0.329, 9.956]]}}, "run_times": ["melt and quench on the learned potential PET-MAD-S 1.6 (with VASP's single points, to correct its pressure), 6 runs (96 to 98 atoms): 2,959 to 7,155 s each on 4 vCPUs (AMD EPYC, Intel Xeon).", "r²SCAN+rVV10 relaxation in VASP, 6 runs (96 to 98 atoms): 508 to 1,151 s each on 16 vCPUs (AMD EPYC, Intel Xeon).", "r²SCAN response to a field in VASP, 4 runs (96 to 98 atoms): 2,121 to 3,427 s each on 16 vCPUs (AMD EPYC).", "r²SCAN+rVV10 force constants in VASP, 4 runs (96 to 98 atoms): 994 to 1,428 s each on 16 vCPUs (AMD EPYC).", "r²SCAN+rVV10 elastic constants in VASP, 6 runs (96 to 98 atoms): 945 to 1,803 s each on 16 vCPUs (AMD EPYC, Intel Xeon).", "HSE06 levels in VASP, 4 runs (96 to 98 atoms): 234 to 393 s each on 16 vCPUs (AMD EPYC, Intel Xeon).", "r²SCAN optical spectrum in VASP, 4 runs (96 to 98 atoms): 562 to 1,190 s each on 16 vCPUs (AMD EPYC, Intel Xeon)."]}